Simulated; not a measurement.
{"property": "migration barrier of a dopant or an impurity", "host": "Al", "host_structure": "fcc", "guest": "Co", "defect": "Co on a site of Al, paired with a vacancy of Al", "definition": "The highest point of the lowest path that was found on which the guest can travel without end in at least one direction, counted from the defect's lowest form (a form is a relaxed local minimum). As for diffusion in equilibrium, the path needn't pass through that form, though a guest that starts there has to get out of it first. Only paths on which the vacancy stays within 4.0 Å of the guest's site count, so the path has any way that the vacancy needs round the guest as well as their exchange. It leaves out the energy to form the vacancy.", "method": "Plane-wave PAW DFT in our DFT code, on the host's r²SCAN lattice, with the supercell fixed and all atoms free. Forms were relaxed from many starts and joined by climbing-image elastic bands, in r²SCAN at 420 eV, in 108 sites with 3×3×3 k-points. In all it took 19 relaxations and 19 bands in r²SCAN. r²SCAN's barrier is from single points on the deciding structures, at 520 eV with 6×6×6 k-points. The moments were free, from one start in which none was reversed. There is no zero-point, thermal, spin–orbit or added dispersion term.", "known_errors": "r²SCAN missed 10 measured activation energies of solutes in Cu and Al by 0.23 eV on average (at worst 0.56 too low). No other host was checked. The search can miss a lower form or path. A second one, with other random starts and twice the effort, moved 3 of 97 barriers by over 0.1 eV. VASP, on the same structures, came within 0.02 eV of 18 r²SCAN barriers of closed-shell defects in hosts with a gap, on average, and 0.11 at worst.", "doubts": ["Some of these results are doubtful; see the notes after them."], "migration_barrier_eV": {"r2SCAN": null}, "why_null": {"r2SCAN": "An elastic band at the top of the path didn't converge to a saddle."}, "path": {"about": "Structures and energies here are r²SCAN's as relaxed, before the final single points, and energies count from form A. A letter stands for all of a form's copies by symmetry, and a hop may be taken either way. Up to five of the lowest forms are listed, with those on the path. Other atoms than those named may lie well off their sites.", "forms": {"A": {"r2SCAN_energy_eV": 0.0, "is": "Co on a site of Al, with a site of Al empty 2.8 Å from its own. Nearest to the guest are 11 Al at 2.57 to 2.75 Å."}, "B": {"r2SCAN_energy_eV": 0.0, "is": "Co on a site of Al, with a site of Al empty 4.0 Å from its own. Nearest to the guest are 12 Al at 2.68 to 2.78 Å."}}, "hops": [{"hop": 1, "between": ["A", "A"], "largest_moves": "Al by 2.5 Å", "r2SCAN_energies_along_it_eV": [0.0, 0.09, 0.3, 0.37, 0.29, 0.1, 0.0]}, {"hop": 2, "between": ["A", "A"], "largest_moves": "Co by 3.0 Å and Al by 2.5 Å", "r2SCAN_energies_along_it_eV": [0.0, 0.76, 0.82, 0.94, 0.94, 0.82, 0.76, 0.0], "is_the_highest": true}], "a_sequence_of_hops_that_repeats": [1, 2], "at_the_highest_saddle": "Nearest to the guest are 1 Al at 2.10 Å and 1 Al at 2.45 Å."}, "r2SCAN_as_relaxed_by_sites_in_the_supercell_eV": {"108": 0.94}, "structures": {"about": "The cells are the host's r²SCAN ones. The atoms are those within 4.5 Å of the guest, in Å from it, as r²SCAN relaxed them. The saddle needn't lie beside the lowest form.", "space_group": "Fm-3m (225)", "conventional_cell_ang": [[3.992, 0.0, 0.0], [0.0, 3.992, 0.0], [0.0, 0.0, 3.992]], "supercell_ang": [[0.0, 0.0, 11.975], [11.975, 0.0, 0.0], [0.0, 11.975, 0.0]], "lowest_form": ["Co 0.00 0.00 0.00", "Al -1.82 -1.82 0.00", "Al -1.80 0.12 -1.92", "Al -1.80 0.13 1.93", "Al 0.13 -1.81 -1.92", "Al 0.13 -1.81 1.93", "Al 0.19 2.05 -1.81", "Al 2.05 0.18 -1.80", "Al 0.19 2.05 1.81", "Al -1.82 2.05 0.00", "Al 2.06 0.18 1.81", "Al 2.06 -1.83 0.00", "Al -3.88 0.12 0.00", "Al 0.13 -3.89 0.00", "Al 0.15 0.14 -3.98", "Al 0.15 0.14 3.98", "Al 0.15 4.13 0.00", "Al 4.14 0.14 0.00"], "highest_saddle": ["Co 0.00 0.00 0.00", "Al -0.04 1.58 -1.38", "Al 1.84 -0.13 -1.62", "Al -2.01 -0.21 -1.71", "Al -2.03 1.71 0.22", "Al -0.04 1.71 2.14", "Al -0.07 -2.20 -1.70", "Al 1.87 -0.19 2.12", "Al 1.87 -2.19 0.24", "Al -2.03 -0.23 2.19", "Al -2.03 -2.19 0.24", "Al -0.07 -2.19 2.20", "Al -0.04 3.68 0.22", "Al -0.07 -0.20 -3.71", "Al 3.91 -0.21 0.24", "Al -4.08 -0.24 0.24", "Al -0.07 -0.24 4.23", "Al -0.08 -4.25 0.25", "Al 1.88 3.65 -1.70"]}, "notes_on_the_results": {"doubts": ["1 of the search's elastic bands or relaxations gave no result, which could hide a lower path.", "Not every hop of the path was converged in the final supercell.", "The test that the top is a first-order saddle didn't settle."]}, "warnings_in_any_run_including_those_set_aside": {"cutoff_below_recommended": "The cutoff of 420 eV is below the recommended 500 eV.", "changed_spin": "The magnetic moment of an atom or the cell changed by 0.4 Bohr magnetons between two SCF runs.", "lost_moment": "An atom or the cell lost its initial magnetic moment.", "neb_electronic_states": "The barrier may be based on energies from two different electronic states."}, "run_times": ["a stretch of the search, which is many r²SCAN relaxations and elastic bands, in our DFT code, 5 runs (107 atoms): 1,482 to 7,194 s each on 32 vCPUs (AMD EPYC).", "r²SCAN single point, at the higher cutoff and on the finer mesh, in our DFT code, 2 runs (107 atoms): 117 to 143 s each on 16 vCPUs (AMD EPYC).", "r²SCAN single point, at the higher cutoff and on the finer mesh, in our DFT code, 4 runs (107 atoms): 808 to 1,551 s each on 32 vCPUs (AMD EPYC, Intel Xeon).", "r²SCAN relaxation and single point of a cell without the pair, in our DFT code, 3 runs (107 to 108 atoms): 416 to 530 s each on 16 vCPUs (AMD EPYC).", "r²SCAN relaxation and single point of a cell without the pair, in our DFT code, 2 runs (108 atoms): 1,041 to 2,267 s each on 32 vCPUs (AMD EPYC, Intel Xeon)."]}